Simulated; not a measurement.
{"formula": "Y4CSe", "space_group": "C2/c", "property": "Bader charges", "method": {"name": "r²SCAN, with Bader's analysis of the density", "program": "our DFT code", "known_error": "In our tests on over 100 crystals, our DFT code's and VASP's mean charges of an element differed by 0.01 e in the median, and by about 0.3 e at most, in perchlorates, where our DFT code's match a calculation with all the electrons."}, "notes": ["Sites are numbered by element in the order of the structure's list, and are given only where an element's atoms differ by 0.05 e or more.", "A Bader charge is not an oxidation state: in a salt it's usually smaller, and in an alloy it also counts how the atoms share the space.", "Our own script averages the atoms' charges, and gives any maximum of the density on a bond between two like atoms of a non-metal or metalloid to those atoms.", "Electrons between the atoms, as in an electride, count as an atom's unless the density has a maximum there."], "caution": "The crystal's structure or ground state is in some doubt; see the notes after the results.", "structure": {"cell": {"a": 7.738, "b": 14.916, "c": 6.488, "beta": 124.35}, "sites": [["Y", "8f", 0.2079, 0.1853, 0.2365], ["Y", "8f", 0.2139, 0.0585, 0.7119], ["C", "4e", 0, 0.0633, 0.25], ["Se", "4e", 0, 0.5709, 0.25]], "relaxed_in": "r²SCAN", "starting_structure": "a calculated one from the Alexandria database"}, "values": {"mean_charges_e": {"Y": 1.06, "C": -2.55, "Se": -1.7}, "charges_of_unlike_sites_e": {"Y1": 0.81, "Y2": 1.32}, "mean_basin_volumes_Å3": {"Y": 24.9, "C": 22.8, "Se": 32.2}}, "ground_state": {"method": "r²SCAN", "program": "our DFT code", "energy_above_hull_meV_per_atom": 76, "magnetic_order": "antiferromagnetic", "kind_of_order_is_decided_in_this_method": false}, "notes_on_the_results": {"notes": ["The remaining notes are on the crystal's structure and ground state.", "The magnetic order is undecided, since the lowest states are too close to rank with confidence. Only some starts reach its moments, and DFT often gives such a metal moments that the real one lacks, so this one's may not be real."]}, "run_times": {"this_property": ["Our DFT code, r²SCAN single point with Bader charges, 2 runs (12 atoms, 320 k-points, spin-polarised): 2.7 to 6.3 min each on 16 vCPUs."]}}